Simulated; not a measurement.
{"reaction": "[WO₂F(OH)(H₂O)₂] + H⁺ + e⁻ ⇌ [WOF(OH)₂(H₂O)₂]", "what": "Reduction of W(VI) with 1 × fluoride, at a net charge of 0, to W(V), with a proton for each electron", "ligand": {"name": "fluoride", "as_a_neutral_molecule": "HF", "SMILES_without_its_movable_protons,_and_with_its_donors_numbered": "[F-:1]"}, "about": "An equilibrium in water at 25 °C and infinite dilution, of the sort that decides what wet etches, cleans and polishes dissolve and keep in solution. A complex here has one central atom, and is given in its lowest form found, with whatever number of bound waters that has. Ions and ligands are crossed to fill series, so many of these species would really precipitate, polymerise or react further, or form too slowly to be seen, and none of that is considered.", "series": ["Reduction of M(VI) with 1 × fluoride, at a net charge of 0, to M(V), with a proton for each electron", "Reduction of W(VI) with 1 × L, at a net charge of 0, to W(V), with a proton for each electron", "Reduction of W(VI) with n × fluoride, at a net charge of 0, to W(V), with a proton for each electron", "Reduction of W(VI) with 1 × fluoride, at a net charge of q, to W(V), with a proton for each electron"], "method": {"solvent": "There are two models of the water, both inside a continuum. The fuller one gives each solute 12 explicit outer waters, beyond any that are bound to its centre. The other has no outer waters. The continuum has no hydrogen bonds, and hydrates small or highly charged ions too weakly, so without outer waters a reaction that neutralises charge is often too favourable by many powers of ten.", "structures": "The learned potential OrbMol-v2, with a cheap continuum and corrections from DFT, searched the number of bound waters, the donors, the protons' places, the shape and the conformation. The lowest forms were then relaxed in B3LYP-D4 by PySCF, in C-PCM water with SMD's radii, with def2-SVP on H to F, def2-TZVP on heavier atoms (less the main groups' f functions), and diffuse functions on N, chalcogens and halogens. They were ranked by their free energy in ωB97M-V, the main method, less 8 kJ/mol for each bound water, which is our estimate of its gain from outer waters. The lowest was given outer waters, as were any close second and any likely form with one or two more bound waters, which may last only among outer ones. The lowest of those was then taken, by that method and the potential's vibrations, or by DFT's own where those were in doubt. It's used in every method. The model with no outer waters uses the form from which that cluster was begun, which needn't be its own lowest. Except under its clusters, a species is described below as it is with no outer waters.", "outer_waters": "The learned potential searched about 250 arrangements of the outer waters on that form, and B3LYP-D4 relaxed the whole of the likeliest cluster in which the solute keeps its protons and ligands. Its vibrations are from one-sided differences of DFT's forces, less the potential's estimate of their anharmonic error. A solute X has the chemical potential of X(H₂O)₁₂, less that of (H₂O)₁₂ at a twelfth of the liquid's concentration. One minimum so stands for the liquid's many arrangements. Bound waters may come off as it relaxes, which leaves more than 12 outer ones, and those further ones are subtracted at water's own chemical potential. The solute's conformation isn't searched again among the waters, so it may keep an inner hydrogen bond that they would really open. A free ligand, or an ion with only water's ligands, usually has the mean of two or three independent searches. Any CCSD(T) value with outer waters is ωB97M-V's, plus what CCSD(T) changes in the reaction without them, in which each proton is for this counted as H₃O⁺ less H₂O. There is none if a species has another form among the waters.", "free_energies": "All methods share the terms for nuclear motion: a rigid rotor with B3LYP-D4's unscaled harmonic vibrations, from differences of its forces, with Grimme's free-rotor entropy for modes under about 100 cm⁻¹. Small imaginary wavenumbers, which waters' nearly free turns often give, count as real. The terms include the spin's multiplicity and the symmetry number, which for a complex and its clusters is that of its donors on the nearest ideal polyhedron, halved if it's chiral and its ligand isn't. A linear complex has the whole molecule's, if that is larger. Other forms, conformers and orbital degeneracy aren't counted. Solutes are at 1 mol/L, and water is the pure liquid.", "stand_ins": "So it searched again, with a closed-shell element standing in for the centre, for the outer waters of [WO₂F(OH)(H₂O)₂], and for the outer waters of [WOF(OH)₂(H₂O)₂]. DFT relaxed both results with the real element, and the second was taken if it was clearly lower or a new form.", "energies": "Final energies are single points by PySCF, in the def2-TZVPD basis with density fitting, in SMD's continuum of water at 25 °C, with SMD18's radii for Br and I and at least 2 Å for each metal. Elements past Kr have def2's scalar-relativistic core potentials, and there is no other relativity, no spin–orbit coupling and no counterpoise correction. The second continuum is C-PCM, with 1.2 times the van der Waals radii (1.32 Å for H, and at least 2.4 Å for metals) and no surface tensions. The values in a vacuum are on the same structures. There most ions with two or more negative charges don't bind their last electrons, which only the basis holds in. Open shells are unrestricted. Several fillings of the centre's open shell were tried where its levels lie close.", "water": "With outer waters, a water molecule's chemical potential is the step from (H₂O)₁₂ to (H₂O)₁₃, by the means of about 16 searches of each. Without them, it's that of one molecule in the continuum, at 55.34 mol/L.", "electrons": "The electron is at the standard hydrogen electrode, with H₂ gas at 1 bar calculated in the same method.", "properties": "Charges, spins and Wiberg's bond orders are of ωB97M-V's orbitals in SMD, in intrinsic atomic orbitals that are built on the free atoms' Hartree–Fock orbitals. The frontier levels are that calculation's too, where the lowest empty one is often a diffuse state, and the dipole is about the centre of mass.", "tests": "Of 464 species that were searched again with twice the starts, 13 came out over 14 kJ/mol lower with outer waters, which is 2.5 powers of ten in a constant, and 13 as much higher. The largest fall was 25 kJ/mol. Of 925 searches of outer waters on ions that had several, 1 ended over 25 kJ/mol above their middle one, or the lower of two. Such a stray is left out, but wouldn't be noticed in a complex with a ligand, which nearly always has only one. In 189 reactions with no outer waters, ωB97M-V/def2-QZVPPD was 2.9 kJ/mol from the main method on average (4.2% of their free energies' mean size). In 189 reactions with no outer waters, ωB97M-V by Psi4 was 0.9 kJ/mol from the main method on average (1.3% of their free energies' mean size).", "runs": "The runs below include those on rival forms, whose warnings needn't apply to the forms that are used."}, "results": [{"model": "with 12 outer waters", "equation": "[WO₂F(OH)(H₂O)₂] + H⁺ + e⁻ ⇌ [WOF(OH)₂(H₂O)₂]", "known_error": "Against 76 potentials that were measured, or follow from measured constants, ωB97M-V's values with 12 outer waters were 0.20 V off on average (34% of their mean size), with a mean error of +0.12. The other methods' average misses were: PBE0-D3(BJ) 0.19, r²SCAN-D4 0.31, CCSD(T) 0.08 (on 12). Between like-charged cases that differ only in the ion or the ligand, the 104 changes were off by 35% of their measured mean size, and 96% of the 83 of 0.2 V or more had the right sign. Within one oxidation state, the 46 changes were off by 14% of their measured mean size, and 100% of the 35 of 0.2 V or more had the right sign. The check of ωB97M-V, whose marks were 0.3 V, 50% and 85%, was passed. For the 4 with this case's charges, the mean error was +0.08. Too few have this ion or this ligand to give an error for those.", "scatter": "Independent searches of one solute's outer waters scatter by about 6 kJ/mol, which here is a standard deviation of about 0.08 in the value.", "standard potential against the hydrogen electrode, in V": {"ωB97M-V": -0.26, "PBE0-D3(BJ)": -0.35, "r²SCAN-D4": -0.64}, "agreement": "The 3 methods agree in sign, and span 0.38, or 146% of ωB97M-V's value. They share the structures and the model of the water, whose errors aren't in that spread."}, {"model": "with no outer waters", "equation": "[WO₂F(OH)(H₂O)₂] + H⁺ + e⁻ ⇌ [WOF(OH)₂(H₂O)₂]", "known_error": "Against 76 potentials that were measured, or follow from measured constants, ωB97M-V's values with no outer waters were 0.47 V off on average (83% of their mean size), with a mean error of +0.43. The other methods' average misses were: PBE0-D3(BJ) 0.36, r²SCAN-D4 0.27, LC-ωPBE-D3(BJ) 0.44, CCSD(T) 0.29 (on 12). Between like-charged cases that differ only in the ion or the ligand, the 104 changes were off by 29% of their measured mean size, and 99% of the 83 of 0.2 V or more had the right sign. Within one oxidation state, the 46 changes were off by 18% of their measured mean size, and 100% of the 35 of 0.2 V or more had the right sign. The check of ωB97M-V, whose marks were 0.3 V, 50% and 85%, was missed. For the 4 with this case's charges, the mean error was +0.25. Too few have this ion or this ligand to give an error for those.", "standard potential against the hydrogen electrode, in V": {"ωB97M-V": -0.45, "PBE0-D3(BJ)": -0.55, "r²SCAN-D4": -0.84, "LC-ωPBE-D3(BJ)": -0.37}, "agreement": "The 4 methods agree in sign, and span 0.47, or 104% of ωB97M-V's value. They share the structures and the model of the water, whose errors aren't in that spread.", "in_another_continuum": {"ωB97M-V in C-PCM": -0.47}}], "change_per_unit_of_pH_V": -0.059, "free_energy's_parts_kJ_per_mol, with H₂ as the reductant": {"ωB97M-V energy in a vacuum": 36.4, "ωB97M-V SMD solvation": -16.6, "B3LYP-D4 nuclear motion, with spin and symmetry": 23.3, "total with no outer waters": 43.1, "ωB97M-V change to the model with outer waters": -18.1, "total with 12 outer waters": 25.0}, "species": [{"species": "[WO₂F(OH)(H₂O)₂]", "spin": "singlet", "coordination_number": 6, "shape": "distorted octahedral", "opposite_each_other": ["F and OH", "H₂O and O", "H₂O and O"], "bonds_to_the_centre": [{"donor": "F", "B3LYP-D4_lengths_Å": [1.933], "ωB97M-V_bond_orders": [0.58]}, {"donor": "O", "B3LYP-D4_lengths_Å": [1.73, 1.733], "ωB97M-V_bond_orders": [1.69, 1.66]}, {"donor": "OH", "B3LYP-D4_lengths_Å": [1.921], "ωB97M-V_bond_orders": [0.8]}, {"donor": "H₂O", "B3LYP-D4_lengths_Å": [2.318, 2.351], "ωB97M-V_bond_orders": [0.22, 0.2]}], "ωB97M-V_charges_e": {"W": 2.1, "F": -0.57, "O, on average": -0.71, "OH": -0.41, "H₂O, on average": 0.15}, "most_positive_proton": {"on": "O", "ωB97M-V_charge_e": 0.44, "B3LYP-D4_bond_length_Å": 0.972}, "ωB97M-V_levels_eV": {"highest filled": -10.889, "lowest empty": 0.642}, "ωB97M-V_dipole_D": 14.79, "ωB97M-V_SMD_solvation_energy_kJ_per_mol": -184.7, "B3LYP-D4_zero_point_energy_kJ_per_mol": 185.5, "symmetry_number": 1, "searched": {"relaxations by the learned potential": 264, "constitutions ranked by DFT": 11, "forms that DFT began to relax": 6}, "B3LYP-D4_harmonic_wavenumbers_cm⁻¹": "71 132 143 159 171 202 209 216 238 283 292 304 309 351 383 439 555 600 613 620 803 901 977 1573 1584 3738 3740 3783 3813 3817", "B3LYP-D4_atoms_Å": "W 0.000 0.000 0.000; F -0.100 -1.595 1.089; O 0.449 1.119 1.245; O -0.764 1.160 -1.326; O -2.161 0.117 0.918; O 1.477 -0.341 -0.834; O -1.178 -1.543 -1.267; H -1.852 -1.192 -1.873; H -1.571 1.656 -1.114; H -2.467 1.016 1.125; H -2.876 -0.291 0.400; H -1.585 -2.297 -0.807", "its_clusters_with_outer_waters": [{"hydrogen_bonds_given_to_the_outer_waters": 5, "hydrogen_bonds_taken_from_them": 6, "ωB97M-V_charge_on_them_e": 0.12, "B3LYP-D4_bonds_to_the_centre_Å": {"F": [1.927], "O": [1.737, 1.754], "OH": [1.917], "H₂O": [2.216, 2.34]}, "ωB97M-V_chemical_potential_less_that_with_no_outer_waters_kJ_per_mol": -0.8}], "the_first_cluster's_B3LYP-D4_atoms_Å": "W 0.000 0.000 0.000; F 0.006 -1.368 1.356; O 0.654 1.262 1.028; O -0.847 1.061 -1.353; O -2.056 0.346 1.062; O 1.376 -0.516 -0.926; O -1.257 -1.599 -0.881; H -1.508 -1.465 -1.840; H -1.834 1.104 -1.415; H -1.968 1.142 1.654; H -2.760 0.563 0.396; H -2.045 -2.026 -0.424; O 0.989 -1.639 -3.554; H 1.304 -0.884 -4.110; H 1.166 -1.348 -2.637; O -4.347 -1.537 -2.081; H -3.628 -1.700 -2.717; H -4.097 -2.078 -1.298; O -3.320 -2.861 0.140; H -2.963 -3.784 0.155; H -3.393 -2.557 1.078; O -3.219 -1.678 2.599; H -4.050 -1.341 2.966; H -2.804 -0.906 2.150; O -2.065 -5.290 0.030; H -1.241 -4.950 -0.399; H -2.448 -5.909 -0.609; O -3.540 0.866 -1.120; H -4.213 1.553 -1.229; H -3.912 0.027 -1.506; O 0.169 -4.041 -1.012; H 0.375 -4.219 -1.942; H -0.223 -3.142 -1.011; O -1.695 -1.372 -3.491; H -0.716 -1.498 -3.631; H -1.863 -0.451 -3.744; O 0.642 2.388 -3.245; H 0.076 1.927 -2.581; H 0.061 3.046 -3.657; O -1.326 2.415 2.622; H -0.470 2.254 2.171; H -1.607 3.295 2.325; O 2.770 0.779 2.816; H 2.029 0.975 2.204; H 2.650 1.402 3.548; O 1.767 0.589 -4.972; H 1.321 0.656 -5.829; H 1.334 1.273 -4.401"}, {"species": "[WOF(OH)₂(H₂O)₂]", "spin": "doublet", "spins_tried": ["doublet"], "ωB97M-V_⟨S²⟩": 0.754, "coordination_number": 6, "shape": "distorted octahedral", "opposite_each_other": ["F and OH", "H₂O and O", "H₂O and OH"], "bonds_to_the_centre": [{"donor": "F", "B3LYP-D4_lengths_Å": [1.982], "ωB97M-V_bond_orders": [0.54]}, {"donor": "O", "B3LYP-D4_lengths_Å": [1.723], "ωB97M-V_bond_orders": [1.77]}, {"donor": "OH", "B3LYP-D4_lengths_Å": [1.947, 1.967], "ωB97M-V_bond_orders": [0.79, 0.72]}, {"donor": "H₂O", "B3LYP-D4_lengths_Å": [2.192, 2.369], "ωB97M-V_bond_orders": [0.32, 0.2]}], "ωB97M-V_charges_e": {"W": 1.94, "F": -0.63, "H₂O, on average": 0.17, "OH, on average": -0.47, "O": -0.7}, "ωB97M-V_spin_on_the_centre": 0.95, "most_positive_proton": {"on": "O", "ωB97M-V_charge_e": 0.447, "B3LYP-D4_bond_length_Å": 0.974}, "ωB97M-V_levels_eV": {"highest filled": -7.858, "lowest empty": 0.625}, "ωB97M-V_dipole_D": 14.94, "ωB97M-V_SMD_solvation_energy_kJ_per_mol": -201.3, "B3LYP-D4_zero_point_energy_kJ_per_mol": 212.1, "symmetry_number": 0.5, "searched": {"relaxations by the learned potential": 132, "constitutions ranked by DFT": 8, "forms that DFT began to relax": 7}, "other_forms": [{"form": "[WOF(OH)₂(H₂O)]", "spin": "doublet", "shape": "trigonal bipyramidal", "donors": {"F": 1, "O": 1, "OH": 2, "H₂O": 1}, "free_energy_above_it_with_no_outer_waters_kJ_per_mol": {"ωB97M-V": 8.8, "PBE0-D3(BJ)": 4.5, "r²SCAN-D4": 10.8, "LC-ωPBE-D3(BJ)": 6.2}}], "B3LYP-D4_harmonic_wavenumbers_cm⁻¹": "99 102 133 146 162 175 184 211 227 256 260 280 312 344 380 392 435 508 568 574 616 658 814 915 950 1570 1594 3717 3748 3752 3767 3788 3826", "B3LYP-D4_atoms_Å": "W 0.000 0.000 0.000; F -1.819 -0.392 0.683; O -0.010 -2.013 -0.868; O 1.297 0.569 -1.364; O -1.436 0.252 -1.867; O -0.367 1.878 0.361; O 0.978 -0.487 1.333; H -2.218 -0.324 -1.902; H 0.263 2.507 -0.027; H 0.365 -2.129 -1.758; H 1.644 -0.118 -1.956; H -1.014 0.181 -2.739; H -0.842 -2.518 -0.848", "its_clusters_with_outer_waters": [{"hydrogen_bonds_given_to_the_outer_waters": 6, "hydrogen_bonds_taken_from_them": 3, "ωB97M-V_charge_on_them_e": 0.2, "B3LYP-D4_bonds_to_the_centre_Å": {"F": [1.98], "O": [1.727], "OH": [1.958, 1.987], "H₂O": [2.142, 2.342]}, "ωB97M-V_chemical_potential_less_that_with_no_outer_waters_kJ_per_mol": -18.9}], "the_first_cluster's_B3LYP-D4_atoms_Å": "W 0.000 0.000 0.000; F -1.521 -0.243 1.244; O -0.169 -2.103 -0.374; O 0.933 0.243 -1.737; O -1.834 -0.101 -1.452; O -0.414 1.912 0.079; O 1.325 -0.159 1.096; H -2.688 -0.449 -1.079; H -0.182 2.526 -0.653; H 0.095 -2.392 -1.295; H 1.129 -0.581 -2.217; H -1.705 -0.569 -2.316; H -1.054 -2.517 -0.150; O -4.797 1.440 0.548; H -4.976 1.940 -0.284; H -3.990 1.881 0.915; O 1.114 2.097 -3.702; H 0.354 1.862 -4.274; H 1.086 1.414 -2.982; O -5.032 2.893 -1.811; H -4.119 2.731 -2.159; H -5.626 2.529 -2.484; O -2.538 -3.055 0.335; H -2.864 -3.863 -0.089; H -3.194 -2.348 0.117; O -1.507 -1.188 -3.933; H -2.277 -1.657 -4.291; H -1.452 -0.330 -4.428; O -2.477 2.338 -2.634; H -2.259 1.520 -2.129; H -1.778 2.979 -2.374; O -2.558 2.752 1.475; H -1.762 2.459 0.952; H -2.652 3.696 1.281; O 0.624 -2.464 -2.863; H 0.893 -3.300 -3.271; H -0.127 -2.111 -3.401; O -0.169 3.738 -1.997; H 0.136 4.654 -1.932; H 0.392 3.291 -2.686; O -4.161 -0.969 -0.403; H -4.434 -0.098 0.011; H -4.836 -1.169 -1.069; O -1.330 1.335 -4.910; H -1.847 1.777 -4.189; H -1.719 1.632 -5.746; O -2.036 -3.168 3.086; H -2.423 -3.989 3.423; H -2.249 -3.168 2.126"}], "run_times": ["a search by a learned potential (OrbMol-v2, with a cheap continuum), with single points by B3LYP-D4 in C-PCM water in PySCF, 2 runs (3 to 15 atoms): 18 to 124 s each on 8 vCPUs (AMD EPYC).", "relaxation of the likeliest forms by B3LYP-D4 in C-PCM water, in PySCF, 2 runs (12 to 13 atoms): 301 to 498 s each on 8 vCPUs (AMD EPYC).", "a search by a learned potential (OrbMol-v2, with a cheap continuum), with single points and forces by B3LYP-D4 in C-PCM water in PySCF, 2 runs (13 to 15 atoms): 142 to 191 s each on 8 vCPUs (AMD EPYC).", "relaxation of the likeliest forms by B3LYP-D4 in C-PCM water, in PySCF (3 atoms): 17 s on 4 vCPUs (AMD EPYC).", "vibrations by B3LYP-D4 in C-PCM water, in PySCF, 4 runs (2 to 12 atoms): 5 to 356 s each on 4 vCPUs (AMD EPYC).", "def2-TZVPD single points in PySCF, in four functionals in SMD water, and in ωB97M-V also in C-PCM and a vacuum, 7 runs (2 to 13 atoms): 5 to 337 s each on 4 vCPUs (AMD EPYC).", "a search for forms with more bound waters by a learned potential (OrbMol-v2, with a cheap continuum), with single points by B3LYP-D4 in C-PCM water in PySCF (15 atoms): 49 s on 8 vCPUs (AMD EPYC).", "a search of outer waters by a learned potential (OrbMol-v2, with a cheap continuum), 2 runs (48 to 49 atoms): 841 to 958 s each on 32 vCPUs (AMD EPYC).", "relaxation with outer waters by B3LYP-D4 in C-PCM water, in PySCF, 4 runs (48 to 49 atoms): 683 to 1,175 s each on 16 vCPUs (AMD EPYC, Intel Xeon).", "a search of outer waters by a learned potential (OrbMol-v2, with a cheap continuum), with a closed-shell stand-in for the centre, 2 runs (48 to 49 atoms): 1,485 to 1,675 s each on 32 vCPUs (AMD EPYC).", "vibrations with outer waters by B3LYP-D4 in C-PCM water, in PySCF, 5 runs (48 to 49 atoms): 1,318 to 1,919 s each on 32 vCPUs (AMD EPYC).", "def2-TZVPD single points in PySCF, in three functionals in SMD water, 2 runs (48 to 49 atoms): 1,035 to 1,351 s each on 16 vCPUs (AMD EPYC).", "vibrations by B3LYP-D4 in C-PCM water, in PySCF (13 atoms): 241 s on 16 vCPUs (AMD EPYC).", "relaxation by B3LYP-D4 in C-PCM water, in PySCF (2 atoms): 17 s on 4 vCPUs (AMD EPYC)."]}